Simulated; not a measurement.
{"formula": "KO2", "space_group": "Immm", "property": "a structure, formation energy and energy above competing phases from up to four learned potentials", "method": {"name": "a look by learned potentials, starting from the crystal as relaxed in r²SCAN", "program": "UPET 0.3.1; MACE 0.3.16; ASE 3.30", "run_in": "the learned potential PET-OMATPES", "as_run": ["Learned potentials relaxed the crystal again, with its symmetry kept, so the structure and all values here come from their relaxations and not from DFT's. They give no moments and no gap. This is PET-OMATPES's structure."], "in_general": "Up to four learned potentials, and not DFT, relax the crystal, its elements and its likeliest competing phases: PET-MAD 1.6 and PET-OMATPES, which learned r²SCAN, and PET-OMat and MACE-MPA-0, which learned PBE. The first that suits it gives the values. None has dispersion or tells magnetic orders apart. For nine in ten dense, nonmagnetic crystals, volume was within 1% of r²SCAN's, and energy above competing phases within 25 meV per atom. ASE relaxes each structure, and our own scripts compare their energies. A gas is taken as a solid, with a fixed correction to r²SCAN's gas in the potentials that learned that functional.", "caveats": ["The ground state's runs didn't search the filling of the open d or f shell, so a state of lower energy, perhaps with a gap, may have been missed."]}, "notes": ["potential | learned from | space group | volume (Å³ per atom) | formation energy (eV per atom) | height above the lowest mixture (meV per atom)", "Fixed settings of the potentials' relaxations of a crystal and its competing phases, unless a run says otherwise: BFGS moves the atoms and the cell together, in steps of up to 0.15 Å, until the forces are under 0.003 eV/Å or ten energies in a row lie within 0.04 meV per atom. It stops after 300 steps, or fewer in a cell of over 20 atoms, and has then settled only if its energy moved by under 2 meV per atom in the last fifth of those steps."], "caution": "Some of these results are doubtful; see the notes after them.", "values": {"volume_in_a_learned_potential_at_its_own_relaxed_structure_in_Å³_per_atom": 16.73, "formation_energy_in_a_learned_potential_at_its_own_relaxed_structures_in_eV_per_atom": -0.957, "energy_above_competing_phases_in_a_learned_potential_at_its_own_relaxed_structures_in_meV_per_atom": -56}, "structure": {"cell": {"a": 3.688, "b": 4.07, "c": 6.714}, "sites": [["K", "2a", 0, 0, 0], ["O", "4i", 0, 0, 0.4007]], "relaxed_in": "r²SCAN", "starting_structure": "a measured one from the Crystallography Open Database"}, "notes_on_the_results": {"notes": ["Learned potentials relaxed the crystal again, with its symmetry kept, so the structure and all values here come from their relaxations and not from DFT's. They give no moments and no gap. This is PET-OMATPES's structure.", "Relaxed KO₂: space group I4/mmm, 3 atoms in the primitive cell, 16.73 Å³ per atom, 2.35 g/cm³", "{\"group\": \"I4/mmm\", \"cell\": {\"a\": 3.872, \"c\": 6.697}, \"sites\": [[\"K\", \"2a\", 0, 0, 0], [\"O\", \"4e\", 0, 0, 0.3996]]}", "The crystal began in space group Immm with 3 atoms in the primitive cell, and ended within 0.03 Å of this higher symmetry.", "Neighbours: K has 10 O (2 at 2.68 and 8 at 2.82 Å). O has 1 O at 1.34 Å and 5 K (1 at 2.68 and 4 at 2.82 Å). The shortest K–K distance is 3.87 Å.", "PET-OMATPES | r²SCAN | I4/mmm | 16.73 | −0.957 | −56", "PET-OMat | PBE | I4/mmm | 17.92 | −0.863 | −24", "MACE-MPA-0 | PBE | I4/mmm | 18.08 | −0.814 | −44", "Each potential's energies are on its own scale. It relaxed the elements too, and the listed phases that were likeliest to compete: 4 compounds of other formulas. In PET-OMATPES the energy above these competing phases is −56 meV per atom, which is the height above the mixture.", "PET-MAD is left out, since it learned from calculations without spin. Given the above, the following numbers count as no result, and can be far off. PET-MAD gave a volume of 16.25 Å³ per atom, a formation energy of −0.838 eV per atom and a height of 9 meV per atom above the lowest mixture.", "In PET-OMATPES and PET-MAD, the lowest mixture is 83% K₄(O₂)₃ (structure by analogy, space group I-43d) and 17% elemental O (based on a solid in space group C2/m), by atoms. In PET-OMat and MACE-MPA-0, it is 67% K₄(O₂)₃ (structure by analogy, space group I-43d) and 33% K(O₂)₂ (from Alexandria, space group Immm), by atoms.", "Relaxing the crystal took 13 steps in PET-OMATPES (from PET-MAD's result), 20 steps in PET-OMat and 21 steps in MACE-MPA-0."]}, "run_times": {"this_calculation": ["The learned potentials MACE-MPA-0, PET-MAD, PET-OMat and PET-OMATPES, relaxation in each, 12 runs: from 19 s (3 atoms) to 2.4 min (12 atoms) on 4 vCPUs (AMD EPYC), summing to 11 min."]}}